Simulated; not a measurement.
{"formula": "BaYPt2Zn2", "space_group": "P-3m1", "property": "surface energy and work function", "of": {"face": "(0 0 0 1)", "termination": "half a plane of Ba, with PtZn at 2.44 Å beneath it as cut"}, "method": {"name": "r²SCAN on a slab", "program": "dft"}, "notes": ["The cut leaves half of one plane on each side, and a face that ends in a whole plane can have very different values.", "The cut breaks 17.6 Ba–Pt (3.56 Å) and 17.6 Ba–Zn (3.52 Å) bonds per nm², for the two new faces together.", "The slab is bare and stoichiometric. A learned potential (PET-OMat) chose its cut and starting positions, from which r²SCAN relaxed it.", "The values leave out spin–orbit coupling."], "caution": "Some of these results are doubtful; see the notes after them.", "values": {"surface_energy_J_per_m2": null, "work_function_eV": null}, "structure": {"cell": {"a": 4.441, "c": 8.084}, "sites": [["Ba", "1a", 0, 0, 0], ["Y", "1b", 0, 0, 0.5], ["Pt", "2d", "1/3", "2/3", 0.3047], ["Zn", "2d", "1/3", "2/3", 0.702]], "relaxed_in": "r²SCAN", "starting_structure": "a calculated one from the Alexandria database", "slab": {"atoms": 24, "thickness_A": 16.2, "surface_cell": {"a": 4.44, "b": 7.69, "gamma": 90.0}}}, "ground_state": {"method": "r²SCAN", "program": "dft", "energy_above_hull_meV_per_atom": 15, "magnetic_order": "none"}, "notes_on_the_results": {"notes": ["More than 3.5 Å below the face, neighbouring atoms move 0.5 Å against each other as the slab relaxes, so it may no longer be a piece of this crystal. So its figures are unreliable, and none is given as a value."], "on_the_method": {"known_error": "None applies, since it gives no value."}}, "run_times": {"this_property": ["The learned potential PET-OMat, first guess at the structure, which DFT may not use (6 atoms): 8 s on 4 vCPUs (AMD EPYC).", "The learned potential PET-OMat, screening and relaxations of candidate slabs, 3 runs (at most 112 atoms): from 38 s (1 face) to 2.9 min (12 faces) on 16 vCPUs (AMD EPYC), summing to 4.4 min.", "r²SCAN relaxation in a fixed cell, 4 runs (cell with vacuum): from 56 s (24 atoms, 45 k-points, 6 steps) to 2.7 min (60 atoms, 27 k-points, 6 steps) on 16 vCPUs (Intel Xeon), summing to 6.9 min.", "r²SCAN single point, 6 runs: from 22 s (24 atoms, 91 k-points, cell with vacuum) to 2.9 min (60 atoms, 52 k-points, cell with vacuum) on 16 vCPUs, summing to 7.6 min.", "r²SCAN single point, 2 runs (6 atoms): 2.6 min (1,547 k-points) and 4.1 min (1,482 k-points) on 4 vCPUs (Intel Xeon).", "Together these used 5.5 vCPU-hours.", "These runs were for 4 cuts of its faces together."]}}